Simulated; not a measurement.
{"title": "HF replacing OH on (*O)₃Si(OH), with H₂O as the proton's relay, on amorphous SiO₂ with 2.1 OSiMe₃ and 2.1 OH per nm², at site 2", "sort": "exchange of an end group", "process": "chemical etching, by neutral molecules or atoms in a vacuum, with no ions, light or solvent", "equation": "(*O)₃Si(OH) + HF(g) + H₂O(g) → (*O)₃SiF + H₂O(g) + H₂O(g)", "notation": "A star marks an atom that is bound to the rest of the solid, a dot a dangling bond, and (g) one molecule or atom in the gas.", "surface": "amorphous SiO₂ with 2.1 OSiMe₃ and 2.1 OH per nm². The values are those of this slab's site 2 alone, and a glass's other sites can differ widely, even with the same formula.", "molecules": ["HF, hydrogen fluoride", "H₂O, water"], "series": [{"series": "A molecule breaks one of a surface atom's bonds (the etchant: HF; the surface: amorphous SiO₂ with 2.1 OSiMe₃ and 2.1 OH per nm²; the site: 2; the bond: to OH; the atom's end groups: (OH); the atom's bonds to the solid: 3)", "what_changes": "the proton's relay", "here": "H₂O"}, {"series": "A molecule breaks one of a surface atom's bonds (the etchant: HF; the proton's relay: H₂O; the atom's end groups: (OH); the atom's bonds to the solid: 3; the kind of bond: an end group's)", "what_changes": "the surface and its site", "here": "amorphous SiO₂ with 2.1 OSiMe₃ and 2.1 OH per nm²; site 2; (*O)₃Si(OH); bond to OH"}], "method": {"slab": "The slab was cut from a glass that the learned potential PET-MAD-S 1.6 quenched from the melt, and that r²SCAN+rVV10 relaxed to zero stress. Its lower part is held, and the cut bonds there are capped with H or OH. That potential chose which silanols to condense, and annealed the top, and r²SCAN+rVV10 then chose among several forms. SiMe₃ took the place of H in half of the silanols. For this record DFT relaxed all but the 34 held atoms of the slab's 137 (Si₃₂C₉H₃₆O₆₀), in a periodic cell of 12.05 by 12.04 Å at 91° (1.45 nm²) that is 27.5 Å high. The cell's sides and the held atoms' places were set beforehand, with our DFT code, another plane-wave PAW code.", "dft": "Plane-wave PAW DFT in VASP 6.6.1, with a cutoff of 500 eV, the Γ point alone, Gaussian smearing of 0.01 eV and a dipole correction. Each gas is one molecule in a box, at the same cutoff. The PAW datasets are VASP's C_GW_new, F_GW_new, H_GW, O_GW_new and Si, whose projectors are applied in real space on slabs. Structures were converged on r²SCAN+rVV10's own forces, to 0.03 eV/Å unless a doubt says otherwise, by our optimiser, in which a learned potential only chooses the next point. Each energy is then a single point from a fresh start, with its total moment held at a whole number. Where a closed shell on a slab had orbitals that polarise easily, or a narrow gap, a start with opposed moments was tried too, and a triplet if that won, if the gap was narrow or, in r²SCAN+rVV10, if one atom had filled and empty levels close together. A molecule with a small gap was tried at other total moments. Other methods began from r²SCAN+rVV10's moments, and on a slab kept an open shell's total. The lowest state is given, and that search can miss a lower one. The values in HSE06-D3(BJ), rev-vdW-DF2 and RPBE are such single points on r²SCAN+rVV10's structures, and not those methods' own minima or saddles. RPBE has no dispersion term, so can put a state that dispersion binds, as it does a large adsorbed molecule, far too high. Short launches in RPBE start each run, seed its spins, and print the charges of r²SCAN+rVV10's orbitals, which they then hold still. Their energies and forces, of which VASP can warn, aren't used. HSE06's exact exchange is on VASP's coarser grid (PRECFOCK = Fast), which by an estimate puts about 1% of such cases off by 0.02 to 0.05 eV, or over 10% of a small value.", "search": "Paths were searched with the potential PET-MAD (PET-MAD-S 1.6, learned from r²SCAN without spin), with D3(BJ) added. From 1 choice of reacting atoms it relaxed 179 poses with the bonds half made, tried to climb from 27 of them to saddles, and drove the bonds from 16 other starts, and found 43 paths, repeats included. 7 of the lowest paths were then tried in DFT. The record gives one that runs downhill from the gas if there is one, and otherwise the lowest, preferring those without side reactions. Each saddle has a negative curvature in DFT, and was followed down on both sides. A lower path, or another reaction altogether, may exist. Any barrier between the gas and the path's start wasn't searched for in DFT. Beside those counts, a second search from 40 new starts, with another learned potential, offered DFT two further paths. The lowest product was also sought by a second search, from new starts. Adsorbed forms were then sought again, by 236 relaxations on PET-MAD, this time also keeping those in which a proton passes to a base. DFT relaxed none of the new forms.", "clusters": "A value “on a cluster” is the slab's in HSE06-D3(BJ), plus the named method's less HSE06-D3(BJ)'s on H7FO5Si, which is cut from each structure around the reacting atoms, with H on its 3 cut bonds. A gas is its own cluster. Those runs are PySCF's, all-electron and scalar-relativistic (X2C), with density fitting and no counterpoise correction. The functionals are in x2c-TZVPPall with added diffuse functions, and the VV10 and rVV10 terms are evaluated on densities that were converged without them. CCSD(T) is on restricted Hartree–Fock orbitals in x2c-TZVPPall, with a frozen core, and without the empty natural orbitals that MP2 and HSE06 hardly fill. MP2 adds those orbitals and the step to x2c-QZVPPall with diffuse functions, without extrapolating. Whatever the cluster leaves out, such as most of a molecule's binding by dispersion, stays the hybrid's. As a test of the cut, the change from r²SCAN+rVV10 to HSE06-D3(BJ) in the barrier differs by 0.09 eV between cluster and slab, or 13% of that value. In six steps of deposition, ωB97M-V's values on a cluster lay a mean 0.07 eV (6%) from its values on the whole slab in our DFT code, mostly binding more, and 0.19 eV (25%) for one adsorption.", "zero_point_terms": "They are harmonic, from the vibrations of 11 atoms at and around the reacting bonds, with all the others held. DFT's are from central differences of 0.03 Å, which soften the turning of an X–H, so that a free H₂'s or HF's reads up to about 200i cm⁻¹. "}, "known_errors": ["Where 17 saddles from the same search were set against experiments, mostly for small molecules on silicon and metals, r²SCAN+rVV10's energy from the gas was off by 0.38 eV on average (70% of their mean size), and too low in 16. Against seven measured activation energies of eliminations from silanes, halodisilanes and germanes in the gas, r²SCAN+rVV10 with zero-point terms was off by 0.18 eV on average (8%), and missed our mark on the changes between like reactions (0.28 eV off, or about 100% of their mean size). On those molecules ωB97M-V (7%) and CCSD(T) (5%) met our marks. The highest step of one atom's removal didn't predict the measured activation energies of eight whole etches of Si and SiO₂, and missed our mark. Three of those, all by halogens or their atoms, had a stage for which no path to a stable product was found, and the other five were off by 0.8 eV on average (about 80%). These checks, and any counts of repeated searches, are from calculations in our DFT code, another code. The quickest 26 of 28 steps that were searched afresh in both codes had the same sort of outcome, though in one a search found only a part of the path. Their r²SCAN+rVV10 barriers and other energies differed by a mean 0.018 eV (under 2%), and by at most 0.05 eV but for two reaction energies (0.13 and 0.28 eV), whose searches probably found different products. The other 2 weren't compared.", "In a random 44 steps with a whole barrier, a harder search from another seed moved that by a mean 0.04 eV (3%), and lowered no highest saddle by over 0.05 eV, but in two it found only a barrier 0.3 or 0.5 eV (5 or 48%) higher. Of eight with a partial or stray path, it lowered one by 1.05 eV (75% of those barriers' mean). Of 11 with no barrier, it gave a saddle in one. ", "Energies are electronic ones, extrapolated to no smearing, with no zero-point, thermal or entropy terms and no spin–orbit coupling. They hold for this slab and coverage, and the slab's size wasn't varied for this case.", "A lower adsorbed form may still lie nearby. "], "doubts": ["This is one patch of 1.5 nm² of one glass, whose sites differ from each other and from other patches'. It has strained small rings, and hollows about 5 Å deep."], "reacting_bonds": {"mechanism_searched": "The reacting Si atom gains F, and the O atom from which it parts gains H. The proton goes by way of H₂O, which takes it and gives up one of its own.", "site_and_mechanism": "by a relay", "bonds_to_form": ["Si69–F138", "O140–H139", "O90–H141"], "bonds_to_break": ["F138–H139", "O140–H141", "Si69–O90"]}, "outcome": "Two saddles were found on the path. The step's largest rise is from the path's end to the products apart.", "values": [{"quantity": "barrier", "definition": "The energy of saddle 1 less that of the adsorbed complex. It's the path's largest rise from a minimum to a later saddle. The path itself starts 0.37 eV above the latter, and no barrier between those two was calculated. Each method takes its own largest such value, among the sound states that it calculated, so in rev-vdW-DF2 it's from the adsorbed complex to saddle 2.", "eV": {"r²SCAN+rVV10": 0.71, "CCSD(T) on a cluster": 0.97, "HSE06-D3(BJ)": 0.93, "rev-vdW-DF2": 0.82, "RPBE": 1.49, "ωB97M-V on a cluster": 0.9}, "agreement": "The slab's 3 methods with dispersion span 0.22 eV, or 31% of r²SCAN+rVV10's value.", "zero_point_term_to_add_eV": {"r²SCAN+rVV10": 0.0}}, {"quantity": "saddle's energy from the gas", "definition": "The energy of saddle 1 less that of the reactants apart. It's negative where the saddle lies below the gas's level. Each method takes its own largest such value, among the sound states that it calculated, so in rev-vdW-DF2 it's from the reactants apart to saddle 2.", "eV": {"r²SCAN+rVV10": -0.5, "CCSD(T) on a cluster": -0.02, "HSE06-D3(BJ)": -0.18, "rev-vdW-DF2": -0.3, "RPBE": 0.94, "ωB97M-V on a cluster": -0.17}, "agreement": "The slab's 3 methods with dispersion agree on the sign, and span 0.32 eV, or 64% of r²SCAN+rVV10's value. RPBE, without dispersion, has the opposite sign to r²SCAN+rVV10.", "zero_point_term_to_add_eV": {"r²SCAN+rVV10": 0.2}}, {"quantity": "reverse barrier", "definition": "The energy of saddle 1 less that of the path's end. It's the largest such rise on the way back from the path's end. Each method takes its own largest such value, among the sound states that it calculated, so in rev-vdW-DF2 it's from the path's end to saddle 2.", "eV": {"r²SCAN+rVV10": 0.82, "CCSD(T) on a cluster": 1.04, "HSE06-D3(BJ)": 0.89, "rev-vdW-DF2": 0.82, "RPBE": 1.2, "ωB97M-V on a cluster": 0.91}, "agreement": "The slab's 3 methods with dispersion span 0.07 eV, or 9% of r²SCAN+rVV10's value.", "zero_point_term_to_add_eV": {"r²SCAN+rVV10": -0.01}}, {"quantity": "largest rise", "definition": "Each method's own largest rise from one state to a later one, between the reactants and the products, among the states that it calculated. In r²SCAN+rVV10 it's from the path's end to the products apart.", "eV": {"r²SCAN+rVV10": 1.21, "CCSD(T) on a cluster": 1.05, "HSE06-D3(BJ)": 1.12, "rev-vdW-DF2": 1.1, "RPBE": 1.49, "ωB97M-V on a cluster": 1.07}, "agreement": "The slab's 3 methods with dispersion span 0.11 eV, or 9% of r²SCAN+rVV10's value.", "zero_point_term_to_add_eV": {"r²SCAN+rVV10": -0.2}}, {"quantity": "adsorption energy", "definition": "The energy of the adsorbed complex less that of the reactants apart. It's negative where the gas binds, before it reacts. Only places near the reacting sites were searched.", "eV": {"r²SCAN+rVV10": -1.22, "CCSD(T) on a cluster": -1.0, "HSE06-D3(BJ)": -1.11, "rev-vdW-DF2": -1.12, "RPBE": -0.55, "ωB97M-V on a cluster": -1.07}, "agreement": "The slab's 3 methods with dispersion agree on the sign, and span 0.11 eV, or 9% of r²SCAN+rVV10's value. RPBE, without dispersion, has the same sign as r²SCAN+rVV10.", "zero_point_term_to_add_eV": {"r²SCAN+rVV10": 0.2}}, {"quantity": "reaction energy", "definition": "The energy of the products apart less that of the reactants apart. It's negative where the step releases energy. The surface after was relaxed from this path's end, and may not be in its lowest form.", "eV": {"r²SCAN+rVV10": -0.11, "CCSD(T) on a cluster": -0.01, "HSE06-D3(BJ)": 0.01, "rev-vdW-DF2": -0.02, "RPBE": 0.0, "ωB97M-V on a cluster": 0.0}, "agreement": "The slab's 3 methods with dispersion lie on both sides of zero, and span 0.12 eV, or 109% of r²SCAN+rVV10's value.", "zero_point_term_to_add_eV": {"r²SCAN+rVV10": 0.01}}, {"quantity": "reaction energy to the lowest product found", "definition": "The same equation's energy, to the lowest product of a separate search over sites and conformers, which a learned potential proposed and DFT relaxed. No path to that product was calculated. This case's series take this value. Its route or site: by a relay. In it Si69 is bonded to F138, O77, O76 and O58; F138 is bonded to Si69.", "eV": {"r²SCAN+rVV10": -0.2, "HSE06-D3(BJ)": -0.17, "rev-vdW-DF2": -0.16, "RPBE": -0.35}, "agreement": "The slab's 3 methods with dispersion agree on the sign, and span 0.04 eV, or 20% of r²SCAN+rVV10's value. RPBE, without dispersion, has the same sign as r²SCAN+rVV10."}, {"quantity": "reaction energy before anything leaves", "definition": "The energy of the path's end less that of the reactants apart.", "eV": {"r²SCAN+rVV10": -1.32, "CCSD(T) on a cluster": -1.06, "HSE06-D3(BJ)": -1.07, "rev-vdW-DF2": -1.12, "RPBE": -0.26, "ωB97M-V on a cluster": -1.08}, "agreement": "The slab's 3 methods with dispersion agree on the sign, and span 0.25 eV, or 19% of r²SCAN+rVV10's value. RPBE, without dispersion, has the same sign as r²SCAN+rVV10.", "zero_point_term_to_add_eV": {"r²SCAN+rVV10": 0.21}}, {"quantity": "desorption energy of what leaves", "definition": "The energy of the products apart less that of the path's end. It includes the surface's relaxation afterwards, and no barrier to it was searched for.", "eV": {"r²SCAN+rVV10": 1.21, "CCSD(T) on a cluster": 1.05, "HSE06-D3(BJ)": 1.09, "rev-vdW-DF2": 1.1, "RPBE": 0.26, "ωB97M-V on a cluster": 1.07}, "agreement": "The slab's 3 methods with dispersion agree on the sign, and span 0.12 eV, or 10% of r²SCAN+rVV10's value. RPBE, without dispersion, has the same sign as r²SCAN+rVV10.", "zero_point_term_to_add_eV": {"r²SCAN+rVV10": -0.2}}], "rate_constants": {"about": "log₁₀ of rates in s⁻¹ over one saddle at one site, by harmonic transition-state theory. Each takes its method's energies, and r²SCAN+rVV10's quantum vibrations of the atoms that the zero-point terms cover, with those under 50 cm⁻¹ raised to that. The spread is that of the methods with dispersion. It isn't the whole error, since tunnelling, other paths, anharmonic motion and the other atoms' entropy are left out. None is given where a barrier is too low for the theory, or from a molecule that the method binds by under 3kT. They haven't been checked against measurements, and aren't rates of growth or etching.", "tables": [{"of": "From the adsorbed complex over saddle 1. The molecule can desorb instead, so this doesn't rank gases by how readily they react. The products lie above this saddle, so the whole step can be far slower. In rev-vdW-DF2 another of the path's rises is larger, so there the step can be slower than this.", "rates": [{"celsius": 25, "log10_per_second": {"r²SCAN+rVV10": -0.5, "CCSD(T) on a cluster": -4.8, "HSE06-D3(BJ)": -4.1, "rev-vdW-DF2": -1.0, "RPBE": -13.6, "ωB97M-V on a cluster": -3.7}, "spread_in_decades": 4.3}, {"celsius": 250, "log10_per_second": {"r²SCAN+rVV10": 4.5, "CCSD(T) on a cluster": 2.0, "HSE06-D3(BJ)": 2.4, "rev-vdW-DF2": 4.2, "RPBE": -3.0, "ωB97M-V on a cluster": 2.7}, "spread_in_decades": 2.5}, {"celsius": 600, "log10_per_second": {"r²SCAN+rVV10": 7.1, "CCSD(T) on a cluster": 5.6, "HSE06-D3(BJ)": 5.8, "rev-vdW-DF2": 6.9, "RPBE": 2.6, "ωB97M-V on a cluster": 6.0}, "spread_in_decades": 1.5}]}, {"of": "Backwards from the path's end over saddle 1. The molecule can desorb instead, so this doesn't rank gases by how readily they react. In rev-vdW-DF2 another of the path's rises is larger, so there the step can be slower than this.", "rates": [{"celsius": 25, "log10_per_second": {"r²SCAN+rVV10": -2.3, "CCSD(T) on a cluster": -5.9, "HSE06-D3(BJ)": -3.5, "rev-vdW-DF2": -1.0, "RPBE": null, "ωB97M-V on a cluster": -3.8}, "spread_in_decades": 4.9}, {"celsius": 250, "log10_per_second": {"r²SCAN+rVV10": 3.2, "CCSD(T) on a cluster": 1.1, "HSE06-D3(BJ)": 2.4, "rev-vdW-DF2": 3.9, "RPBE": null, "ωB97M-V on a cluster": 2.3}, "spread_in_decades": 2.8}, {"celsius": 600, "log10_per_second": {"r²SCAN+rVV10": 5.9, "CCSD(T) on a cluster": 4.7, "HSE06-D3(BJ)": 5.5, "rev-vdW-DF2": 6.4, "RPBE": null, "ωB97M-V on a cluster": 5.4}, "spread_in_decades": 1.7}]}]}, "notes": ["Where two minima follow each other on the path, the saddle between them wasn't located. They can differ in conformation or in bonding."], "states": {"about": "All of these are r²SCAN+rVV10's, unless a key names another method. An atom's number is its place in the cell, and a bonded neighbour is any atom within about 1.3 times the sum of the covalent radii, which at a saddle can be a mere contact. Energies count from the surface before the step, with any arriving gas far away. An imaginary wavenumber is from DFT's curvature along a direction that the optimiser's model gave, so its size is roughly a lower limit. Stiff vibrations are the harmonic ones above 1300 cm⁻¹, of the atoms around the reacting bonds alone. A slab's gap and edges are those of the whole thin slab at its k-points, surface states and underside included, so they aren't the material's own. Where a molecule has no bound empty level, its LUMO is a state of its box. The dipole is the whole cell's, and is positive where its positive end is on top. Bader's charges are from VASP's smooth valence density, in basins that critic2 found, and in tests lay up to 0.23 e from those of our DFT code (about 6% of Si's, and 10% of H's). ", "in_order": [{"state": "the surface before the step", "is": "a minimum", "lengths_Å": {"Si69–O90": 1.62}, "stiff_vibrations_per_cm": [3728], "bonded_neighbours_Å": {"Si69": "O77 1.60, O76 1.61, O90 1.62, O58 1.65", "O90": "H91 0.97, Si69 1.62"}, "bader_charges_e": {"Si69": 3.23, "O90": -1.47}, "gap_eV": {"r²SCAN+rVV10": 5.6, "HSE06-D3(BJ)": 6.5}, "band_edges_from_the_vacuum_eV": {"r²SCAN+rVV10": {"highest_filled": -7.0, "lowest_empty": -1.4}, "HSE06-D3(BJ)": {"highest_filled": -7.68, "lowest_empty": -1.18}}, "dipole_e_Å": -0.08}, {"state": "the first arriving gas", "is": "a molecule of HF", "lengths_Å": {"F138–H139": 0.92}, "stiff_vibrations_per_cm": [4055], "bonded_neighbours_Å": {"F138": "H139 0.92", "H139": "F138 0.92"}, "bader_charges_e": {"F138": -0.77, "H139": 0.77}, "homo_lumo_gap_eV": {"r²SCAN+rVV10": 9.72, "HSE06-D3(BJ)": 10.73}}, {"state": "the second arriving gas", "is": "a molecule of H₂O", "lengths_Å": {"O140–H141": 0.96}, "stiff_vibrations_per_cm": [1629, 3778, 3882], "bonded_neighbours_Å": {"O140": "H141 0.96, H142 0.96", "H141": "O140 0.96"}, "bader_charges_e": {"O140": -1.25, "H141": 0.62}, "homo_lumo_gap_eV": {"r²SCAN+rVV10": 7.19, "HSE06-D3(BJ)": 7.95}}, {"state": "the adsorbed complex", "is": "a minimum off the path, the lowest that was found with the gas whole, which may lie at another site", "energy_eV": -1.22, "lengths_Å": {"O140–H139": 1.44, "F138–H139": 1.01, "O140–H141": 0.98, "F138–H91": 1.7, "H141–O92": 1.78}, "stiff_vibrations_per_cm": [1653, 2494, 3399, 3425, 3733], "bonded_neighbours_Å": {"H91": "O90 0.98", "O92": "H93 0.98, Si72 1.63", "F138": "H139 1.01", "H139": "F138 1.01", "O140": "H142 0.97, H141 0.98", "H141": "O140 0.98"}, "bader_charges_e": {"H91": 0.7, "O92": -1.5, "F138": -0.81, "H139": 0.75, "O140": -1.29, "H141": 0.69, "sum over the atoms from the gas": -0.01}, "gap_eV": {"r²SCAN+rVV10": 5.58, "HSE06-D3(BJ)": 6.49}, "dipole_e_Å": -0.18}, {"state": "the path's start", "is": "a minimum", "energy_eV": -0.85, "lengths_Å": {"Si69–F138": 3.32, "O140–H139": 1.6, "O90–H141": 1.95, "F138–H139": 0.96, "O140–H141": 0.97, "Si69–O90": 1.64}}, {"state": "saddle 1", "is": "a saddle", "energy_eV": -0.5, "lengths_Å": {"Si69–F138": 1.83, "O140–H139": 1.07, "O90–H141": 1.53, "F138–H139": 1.35, "O140–H141": 1.04, "Si69–O90": 1.7}, "angles_deg": {"H139–F138–Si69": 117, "O90–Si69–F138": 83, "F138–H139–O140": 155, "H141–O140–H139": 90, "O140–H141–O90": 148, "Si69–O90–H141": 119}, "stiff_vibrations_per_cm": [1382, 1550, 1675, 2199, 2712, 3425, 3462], "bonded_neighbours_Å": {"Si69": "O76 1.62, O77 1.64, O90 1.70, O58 1.79, F138 1.83", "O90": "H91 0.98, Si69 1.70", "F138": "Si69 1.83", "H139": "O140 1.07", "O140": "H142 0.98, H141 1.04, H139 1.07", "H141": "O140 1.04"}, "bader_charges_e": {"Si69": 3.25, "O90": -1.47, "F138": -0.83, "H139": 0.71, "O140": -1.33, "H141": 0.7}, "gap_eV": {"r²SCAN+rVV10": 5.76, "HSE06-D3(BJ)": 6.66}, "dipole_e_Å": 0.08}, {"state": "intermediate 1", "is": "a minimum", "energy_eV": -0.7, "lengths_Å": {"Si69–F138": 1.67, "O140–H139": 0.97, "O90–H141": 1.03, "F138–H139": 2.13, "O140–H141": 1.49, "Si69–O90": 1.79}}, {"state": "intermediate 2", "is": "a minimum", "energy_eV": -0.76, "lengths_Å": {"Si69–F138": 1.65, "O140–H139": 0.97, "O90–H141": 1.04, "F138–H139": 3.5, "O140–H141": 1.48, "Si69–O90": 1.78}}, {"state": "saddle 2", "is": "a saddle", "energy_eV": -0.51, "lengths_Å": {"Si69–F138": 1.6, "O140–H139": 0.97, "O90–H141": 1.0, "F138–H139": 2.87, "O140–H141": 1.64, "Si69–O90": 2.35}, "angles_deg": {"H139–F138–Si69": 120, "O90–Si69–F138": 70, "F138–H139–O140": 76, "H141–O140–H139": 108, "O140–H141–O90": 174, "Si69–O90–H141": 100}, "stiff_vibrations_per_cm": [1635, 1659, 3051, 3578, 3607, 3675], "bonded_neighbours_Å": {"Si69": "F138 1.60, O76 1.61, O77 1.64, O58 1.67", "O90": "H91 0.97, H141 1.00", "F138": "Si69 1.60", "H139": "O140 0.97", "O140": "H139 0.97, H142 0.97", "H141": "O90 1.00"}, "bader_charges_e": {"Si69": 3.25, "O90": -1.36, "F138": -0.85, "H139": 0.65, "O140": -1.33, "H141": 0.69}, "gap_eV": {"r²SCAN+rVV10": 5.61, "HSE06-D3(BJ)": 6.5}, "dipole_e_Å": -0.15}, {"state": "the path's end", "is": "a minimum", "energy_eV": -1.32, "lengths_Å": {"Si69–F138": 1.58, "O140–H139": 0.96, "O90–H141": 0.99, "F138–H139": 2.17, "O140–H141": 1.75, "Si69–O90": 3.94}, "stiff_vibrations_per_cm": [1643, 1660, 3327, 3620, 3786, 3801], "bonded_neighbours_Å": {"Si69": "F138 1.58, O77 1.59, O76 1.61, O58 1.64", "O90": "H91 0.96, H141 0.99", "F138": "Si69 1.58", "H139": "O140 0.96", "O140": "H139 0.96, H142 0.97", "H141": "O90 0.99"}, "bader_charges_e": {"Si69": 3.25, "O90": -1.3, "F138": -0.85, "H139": 0.65, "O140": -1.28, "H141": 0.68}, "gap_eV": {"r²SCAN+rVV10": 5.45, "HSE06-D3(BJ)": 6.36}, "dipole_e_Å": -0.11}, {"state": "the surface after the step", "is": "a minimum", "lengths_Å": {"Si69–F138": 1.58}, "bonded_neighbours_Å": {"Si69": "F138 1.58, O77 1.59, O76 1.61, O58 1.64", "F138": "Si69 1.58"}, "bader_charges_e": {"Si69": 3.25, "F138": -0.84}, "gap_eV": {"r²SCAN+rVV10": 5.54, "HSE06-D3(BJ)": 6.42}, "band_edges_from_the_vacuum_eV": {"r²SCAN+rVV10": {"highest_filled": -6.78, "lowest_empty": -1.24}, "HSE06-D3(BJ)": {"highest_filled": -7.44, "lowest_empty": -1.02}}, "dipole_e_Å": 0.08}, {"state": "the first leaving gas", "is": "a molecule of H₂O", "lengths_Å": {"O90–H141": 0.96}, "stiff_vibrations_per_cm": [1631, 3778, 3882], "bonded_neighbours_Å": {"O90": "H91 0.96, H141 0.96", "H141": "O90 0.96"}, "bader_charges_e": {"O90": -1.21, "H141": 0.61}, "homo_lumo_gap_eV": {"r²SCAN+rVV10": 7.2, "HSE06-D3(BJ)": 7.96}}, {"state": "the second leaving gas", "is": "a molecule of H₂O", "lengths_Å": {"O140–H139": 0.96}, "stiff_vibrations_per_cm": [1634, 3781, 3884], "bonded_neighbours_Å": {"H139": "O140 0.96", "O140": "H142 0.96, H139 0.96"}, "bader_charges_e": {"H139": 0.61, "O140": -1.23}, "homo_lumo_gap_eV": {"r²SCAN+rVV10": 7.19, "HSE06-D3(BJ)": 7.96}}]}, "structures": {"about": "Positions in Å of the reacting groups and the atoms that hold them, with the vacuum along +z. The minima and saddles are r²SCAN+rVV10's. The slab is periodic in its plane, so two bonded atoms may be printed a cell apart.", "the path's start": "O58 5.84 11.28 12.70; Si69 5.94 11.25 14.35; O76 4.58 10.64 14.93; O77 6.02 12.75 14.89; O90 7.22 10.31 14.78; H91 7.86 10.18 14.05; F138 5.85 10.88 17.65; H139 6.79 11.06 17.65; O140 8.32 11.25 17.26; H141 8.20 10.88 16.37; H142 8.57 12.17 17.11", "saddle 1": "O58 5.90 11.15 12.80; Si69 6.03 11.25 14.57; O76 4.60 10.58 14.95; O77 5.86 12.88 14.55; O90 7.37 10.22 14.60; H91 7.75 10.05 13.72; F138 6.38 11.40 16.36; H139 7.64 11.14 16.77; O140 8.61 10.72 16.69; H141 8.39 10.36 15.74; H142 9.27 11.44 16.60", "saddle 2": "O58 6.03 11.15 12.89; Si69 5.91 11.40 14.54; O76 4.49 10.82 15.03; O77 5.75 13.03 14.56; O90 6.63 9.17 14.75; H91 6.75 8.81 13.86; F138 7.00 11.30 15.70; H139 9.55 10.09 15.17; O140 9.08 9.43 15.70; H141 7.55 9.33 15.13; H142 9.50 8.58 15.50", "the path's end": "O58 5.81 11.36 12.69; Si69 5.87 11.45 14.32; O76 4.56 10.73 14.93; O77 5.93 12.94 14.85; O90 6.44 8.17 16.44; H91 5.82 8.73 15.95; F138 7.12 10.61 14.82; H139 8.98 9.89 15.68; O140 8.97 9.16 16.30; H141 7.29 8.67 16.44; H142 9.35 8.42 15.80"}, "run_times": ["search for the step's paths with the learned potential PET-MAD and D3(BJ) (142 atoms): 5,186 s on 16 vCPUs (AMD EPYC).", "starts for a second search with the learned potential PET-MAD and D3(BJ) (142 atoms): 515 s on 8 vCPUs (AMD EPYC).", "searches for saddles and their ends with a learned potential, and not DFT (142 atoms): 71 s on one shared H100.", "single points on a second search's paths with the learned potential PET-MAD and D3(BJ) (142 atoms): 442 s on 4 vCPUs (AMD EPYC).", "search for the lowest product with the learned potential PET-MAD and D3(BJ), 2 runs (139 to 142 atoms): 266 to 328 s each on 16 vCPUs (Intel Xeon).", "first guesses at the step's saddles with the learned potential PET-MAD and D3(BJ) (139 atoms): 343 s on 16 vCPUs (Intel Xeon).", "relaxations with a learned potential, and not DFT (136 atoms): 11 s on one shared H100.", "checks of the proposed structures with the learned potential PET-MAD and D3(BJ) (139 atoms): 68 s on 8 vCPUs (Intel Xeon).", "search for adsorbed complexes with the learned potential PET-MAD and D3(BJ), 2 runs (142 atoms): 772 to 1,055 s each on 16 vCPUs (AMD EPYC, Intel Xeon).", "single points of a molecule or a capped cluster in HSE06-D3(BJ), ωB97M-V, r²SCAN+rVV10, in a triple-zeta basis, in PySCF, 10 runs (2 to 14 atoms): 9 to 92 s each on 8 vCPUs (AMD EPYC, Intel Xeon).", "CCSD(T) of a molecule or a capped cluster in a triple-zeta basis, with MP2 in a quadruple-zeta one, in PySCF, 6 runs (2 to 9 atoms): 6 to 90 s each on 8 vCPUs (AMD EPYC, Intel Xeon).", "CCSD(T) of a molecule or a capped cluster in a triple-zeta basis, with MP2 in a quadruple-zeta one, in PySCF, 4 runs (14 atoms): 162 to 271 s each on 16 vCPUs (AMD EPYC)."]}